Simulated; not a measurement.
{"formula": "Cs2HfI6", "space_group": "Fm-3m", "property": "large polarons", "method": {"name": "r²SCAN+rVV10, by Fröhlich's model and Feynman's solution of it, from the band masses, the Born charges and the vibrations at Γ, with the response to a field in r²SCAN", "program": "dft", "known_error": "In our tests on six simple semiconductors and halides, the electrons' coupling lay within 20% of the value that follows from measurements in five (listed by Devreese, arXiv:cond-mat/0004497) and was half of it in CuCl (whose measured phonon we took from memory), and holes, edges of d or f bands and compounds of Pb, Bi or Po weren't tested."}, "notes": ["Spin–orbit coupling is left out. Where an edge is made of the levels of Hf or I, other than s levels, it can change that carrier's mass severalfold, and the other values change with the mass.", "Masses are in electron masses, at the polar phonons' energy from each band edge, and α is the Fröhlich coupling. The model leaves out short-range forces, which can trap a carrier whatever its α.", "The remaining notes are on the crystal's structure and ground state.", "The gap of a halide in r²SCAN+rVV10 is typically 25 to 35% too narrow, by our tests.", "With spin–orbit coupling a gap in r²SCAN+rVV10 is usually too narrow, so it needn't be nearer the real one than the gap without."], "caution": "Some of these results are doubtful; see the notes after them.", "values": {"electron_frohlich_coupling": null, "electron_polaron_binding_meV": null, "electron_polaron_mass_m_e": null, "hole_frohlich_coupling": null, "hole_polaron_binding_meV": null, "hole_polaron_mass_m_e": null, "mean_longitudinal_polar_phonon_meV": null}, "structure": {"cell": {"a": 11.579}, "sites": [["Cs", "8c", 0.25, 0.25, 0.25], ["Hf", "4a", 0, 0, 0], ["I", "24e", 0.2456, 0, 0]], "relaxed_in": "r²SCAN+rVV10", "starting_structure": "a measured one from the Crystallography Open Database"}, "ground_state": {"method": "r²SCAN+rVV10", "program": "dft", "energy_above_hull_meV_per_atom": 0, "magnetic_order": "none"}, "notes_on_the_results": {"notes": ["A polar vibration is so soft that the coupling depends on small errors in the forces. The lowest polar one lies at 44 cm⁻¹, and its kinetic energy is 76% Cs and 16% I. Adding (2.5 meV)² to the square of each vibration's energy changes the coupling by more than our limit of 8%.", "ε∞ is 4.04 and ε₀ is 7.35, and 1/ε∞ − 1/ε₀, as a mean over directions, is 0.112. The longitudinal polar modes that screen most lie between 6 and 21 meV. One mean stands for them only roughly. Of all this, only ε∞ counts as a value.", "Electrons, at X: the conductivity mass is 1.1, and α uses ⟨√m⟩² = 1.4. Summed over the polar modes, α is 4.45, and with a mean phonon of 13 meV the length √(ħ/2mω) is 14.7 Å. The polaron is bound by 60.5 meV, and its mass is 8.0. With the band's anisotropy, the coupling is taken to add to the polaron's mass as α = 6.10 would in a round band. By direction and band, the masses run from about 0.70 to 12 or more, so one mass stands for them only roughly. The polaron's mass is unsure, since at so strong a coupling it rises steeply with any error in α, and the carrier may trap itself. At 0.54 Å⁻¹ from this edge the band is still within 0.03 eV of it, where even the heaviest fitted mass would put it 0.09 eV away. So the band is flatter along that way than the model takes it to be, or has another valley there, and these carriers' values are rough. None of these numbers for the electrons counts as a value, since they rest on that soft vibration.", "Holes, at Γ: the conductivity mass is 1.1, and α uses ⟨√m⟩² = 1.2, over 3 bands. Summed over the polar modes, α is 4.06, and with a mean phonon of 13 meV the length √(ħ/2mω) is 16.1 Å. The polaron is bound by 54.7 meV, and its mass is 3.1. The bands' mixing, which is left out, would make the polaron heavier. By direction and band, the masses run from about 0.56 to 9.7 or more, so one mass stands for them only roughly. At 0.54 Å⁻¹ from this edge the band is still within 0.03 eV of it, where even the heaviest fitted mass would put it 0.12 eV away. So the band is flatter along that way than the model takes it to be, or has another valley there, and these carriers' values are rough. None of these numbers for the holes counts as a value, since they rest on that soft vibration.", "The lowest vibration at Γ, at 19 cm⁻¹, is too near zero to tell whether the crystal would distort."]}, "run_times": {"this_property": ["r²SCAN+rVV10 finite-difference Γ-point phonons with their ground state (9 atoms, 4×4×4 k-mesh): 42 s on 16 vCPUs (AMD EPYC).", "r²SCAN DFPT permittivity and Born charges with their ground state (9 atoms, 4×4×4 k-mesh, further k-points of its own for the field's response): 12 s on 16 vCPUs (AMD EPYC).", "r²SCAN+rVV10 single point with band energies, 2 runs (9 atoms, 3×3×3 k-mesh): 10 s (bands at 56 k-points) and 10 s (bands at 49 k-points) on 16 vCPUs (AMD EPYC).", "Together these used 20 vCPU-minutes."]}}